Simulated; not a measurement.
{"formula": "Mg5PtZn4", "space_group": "P4/mmm", "property": "orbital make-up of the electronic states", "method": {"name": "r²SCAN, with Löwdin's projections of the states", "program": "our DFT code", "known_error": "In our tests on 61 crystals, our DFT code and VASP agreed within 0.05 eV on a centre and 1 point on a share nine times in ten, but another choice of orbitals often changes a share by 10 to 60% of itself, and typically moves a centre by 0.1 eV, or by 0.3 for an early metal's d and 0.7 for a metal's p."}, "notes": ["Our DFT code projects the states on free atoms' orbitals, made orthogonal by Löwdin's method, and our own script averages over energy, so counts and shares are approximate.", "A shell's centre is the mean energy of the middle 80% of its filled states, over all its element's atoms, and its marks are the means around their 10% and 90% points. Its count includes its share of the bonds, so a formally empty shell has one too.", "In our tests against measurement (in arXiv:1505.05245 and arXiv:2007.11150), r²SCAN put the d states of Zn and Cd 1.6 to 3.2 eV too high.", "Energies are from the Fermi level, and states are counted down to −12 eV, or −17 for Zn 3d. A shell may have gaps between its marks, so its centre is a mean and needn't be a level. Weight in a distant band can pull a mark far out, and the centre too.", "Densities of states are of both spins, and are converged to about 5%, except beside narrow peaks and in dips. Those at the Fermi level are averaged over about 0.1 eV, so beside a steep edge they take in its tail.", "These states are calculated without spin–orbit coupling, which would split Pt 5d."], "caution": "Some of these results are doubtful; see the notes after them.", "structure": {"cell": {"a": 3.279, "c": 15.757}, "sites": [["Mg", "1a", 0, 0, 0], ["Mg", "2g", 0, 0, 0.204], ["Mg", "2g", 0, 0, 0.4087], ["Pt", "1d", 0.5, 0.5, 0.5], ["Zn", "2h", 0.5, 0.5, 0.1005], ["Zn", "2h", 0.5, 0.5, 0.3094]], "relaxed_in": "r²SCAN", "starting_structure": "a guess, made by putting other elements into a known structure and scaling its cell"}, "values": {"filled_shells": {"Pt 5d": {"electrons_per_atom": 9.5, "centre_eV": -3.44, "lower_mark_eV": -4.8, "upper_mark_eV": -2.1}, "Zn 3d": {"electrons_per_atom": 10.0, "centre_eV": -7.71, "lower_mark_eV": -7.9, "upper_mark_eV": -7.5}}, "states_at_the_fermi_level_per_eV_per_atom": 0.27, "mean_states_per_eV_per_atom_in_ranges_from_the_fermi_level": {"−1.5 to 0 eV": 0.31, "−0.3 to 0 eV": 0.28, "0 to 0.3 eV": 0.28, "0 to 1.5 eV": 0.29}, "shares_at_the_fermi_level_percent": {"Pt 5d": 7, "Zn 3d": 1, "the rest": 93}, "states_at_the_fermi_level_per_eV_per_atom_of_its_element": {"Pt 5d": 0.19, "Zn 3d": 0.004}}, "ground_state": {"method": "r²SCAN", "program": "our DFT code", "energy_above_hull_meV_per_atom": 97, "magnetic_order": "none"}, "notes_on_the_results": {"notes": ["Within 1.5 eV of the Fermi level the density of states, per eV and atom and averaged over about 0.1 eV, is highest (0.34) at −1.35 eV. Within 1.5 eV of the Fermi level it is lowest (0.27) at −0.35 eV.", "The rest of the states lies in shells that aren't named, such as most elements' outer s, or in no orbital, as between the atoms. At the Fermi level it is so large that the named shells are a poor description. Most metals' empty p shells aren't projected on, so their neighbours' counts and shares take in part of that weight."]}, "run_times": {"this_property": ["Our DFT code, r²SCAN single point with density of states (10 atoms, 363 k-points, 2,000-point k-mesh for the density of states): 16 s on 16 vCPUs (Intel Xeon)."]}}